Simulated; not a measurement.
{"formula": "Pr2MoB2O9", "space_group": "P-1", "property": "point defect", "of": {"defect": "Si on B's site", "site": ["B", "2i", 0.2386, 0.7483, 0.8443]}, "method": {"name": "HSE06 supercell at one k-point, with the atoms held where r²SCAN left them after a search in PBEsol, and corrected for its size", "program": "VASP 6.6.1, with our DFT code for the band gap and the permittivities, and pydefect 0.10.1 for the correction"}, "notes": ["Charges from +1 to −1 were calculated, in a supercell of 84 atoms whose images lie 10.0 Å apart. There, at one mean-value k-point, away from Γ, VASP relaxed twelve defect structures with PBEsol, and then, with r²SCAN, the best at each charge that the defect held. A relaxation stops, often at its first step in the second functional, once it is predicted to gain under 4 meV more in the first or 8 meV in the second, and that gain is counted. One that runs out of steps may have up to 50 meV left. The size correction (after Kumagai and Oba) uses a static permittivity of 9.6 to 11.4 by axis. Of two sites it is on the one that is lowest at a charge of +1, by 0.28 eV in PBEsol. Its other charges were started only there, and on another site its levels may differ.", "Only the nearest neighbours are listed, so longer bonds may be left out.", "In such a compound of Mo, HSE06's gap may be too wide as well as too narrow, and the levels' depths err with it.", "The remaining notes are on the crystal's structure and ground state.", "Pr is calculated as trivalent, with its 4f electrons held in the core, so their moment and levels are left out. Its PAW file is pslibrary's, regenerated with an added f projector that was set by agreement with VASP.", "Pr's filled 4f level can really lie above the anions' bands, and narrow the gap greatly.", "The gap in r²SCAN is usually too narrow, unless a real 4f level lies inside it."], "values": {"host_band_gap_eV": 4.73, "stable_charges": [1, 0], "transition_levels": [{"charges": "+1/0", "above_valence_band_eV": 3.33, "below_conduction_band_eV": 1.4}]}, "structure": {"cell": {"a": 5.311, "b": 7.036, "c": 10.633, "alpha": 74.89, "beta": 76.24, "gamma": 73.38}, "sites": [["Pr", "2i", 0.1304, 0.4204, 0.3145], ["Pr", "2i", 0.3449, 0.2948, 0.9519], ["Mo", "2i", 0.4666, 0.7905, 0.4193], ["B", "2i", 0.0425, 0.9114, 0.1369], ["B", "2i", 0.2386, 0.7483, 0.8443], ["O", "2i", 0.0248, 0.7182, 0.1448], ["O", "2i", 0.0471, 0.6444, 0.8599], ["O", "2i", 0.1904, 0.9569, 0.8151], ["O", "2i", 0.1925, 0.3165, 0.5567], ["O", "2i", 0.2663, 0.9754, 0.0765], ["O", "2i", 0.2677, 0.7093, 0.5697], ["O", "2i", 0.3595, 0.0552, 0.378], ["O", "2i", 0.4211, 0.6729, 0.2993], ["O", "2i", 0.4897, 0.6366, 0.8656]], "relaxed_in": "r²SCAN", "starting_structure": "a measured one from the Crystallography Open Database"}, "ground_state": {"method": "r²SCAN", "program": "our DFT code", "energy_above_hull_meV_per_atom": 0, "magnetic_order_without_4f_moments": "none"}, "notes_on_the_results": {"notes": ["VASP then ran HSE06 on two of the defect's structures and on the perfect cell, with the atoms held. Those are the states that were stable in r²SCAN or might become so, and the hybrid hasn't tested any other charge. The valence-band top is the perfect cell's highest level, moved by r²SCAN's step from its k-point to the true top, and the gap of 4.7 eV is HSE06's by our DFT code. The 4f electrons of Pr are held in the core, so any band edge, level or trapping that they would bring is left out.", "As the Fermi level rises through the gap, the defect's charge goes from +1 to 0. (+1/0) lies 3.33 eV above the valence-band top and 1.40 eV below the conduction-band bottom. No negative state was found to be stable in the gap.", "Counting from the valence-band top, the study from r²SCAN's energies, in the same gap, has (+1/0) at 3.41 eV.", "At a charge of +1, it has 4 O at 1.61 to 1.70 Å, where B had 3 O at 1.38 Å, and lies 0.7 Å off the site. At a charge of 0, with one unpaired electron and 87% of the atoms' spin on one Mo, it has 4 O at 1.62 to 1.68 Å, where B had 3 O at 1.38 Å, and lies 0.7 Å off the site."], "on_the_method": {"known_error": "Twenty donors' levels were 0.13 eV from measured ones on average, but the eight deeper than 0.1 eV were 0.3 off and the worst 1.2."}}, "run_times": {"this_property": ["Our DFT code, r²SCAN single point (28 atoms, 24 k-points): 22 s on 4 vCPUs (AMD EPYC).", "Our DFT code, HSE06 single point with band energies (28 atoms, 18 k-points, bands at 5 k-points): 2.9 min on 16 vCPUs (AMD EPYC).", "Our DFT code, r²SCAN single point with band energies (28 atoms, 64 k-points, bands at 4 k-points): 13 s on 16 vCPUs (AMD EPYC).", "Our DFT code, r²SCAN DFPT Γ-point phonons, permittivity and Born charges with their ground state (28 atoms, 24 k-points): 31 min on 16 vCPUs (AMD EPYC).", "pydefect, finite-size charge corrections, 12 runs: 2 to 4 s each on 4 vCPUs, summing to 29 s.", "Its runs, timed or not, include those on the perfect crystal, and the semilocal search for the defect's structures."]}}